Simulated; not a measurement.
{"formula": "NaCoZnH6", "space_group": "P312", "property": "orbital make-up of the electronic states", "method": {"name": "r²SCAN, with Löwdin's projections of the states", "program": "our DFT code", "known_error": "In our tests on 61 crystals, our DFT code and VASP agreed within 0.05 eV on a centre and 1 point on a share nine times in ten, but another choice of orbitals often changes a share by 10 to 60% of itself, and typically moves a centre by 0.1 eV, or by 0.3 for an early metal's d and 0.7 for a metal's p."}, "notes": ["Our DFT code projects the states on free atoms' orbitals, made orthogonal by Löwdin's method, and our own script averages over energy, so counts and shares are approximate.", "A shell's centre is the mean energy of the middle 80% of its filled states, over all its element's atoms, and its marks are the means around their 10% and 90% points. Its count includes its share of the bonds, so a formally empty shell has one too.", "In our tests against measurement (in arXiv:1505.05245 and arXiv:2007.11150), r²SCAN put the d states of Zn and Cd 1.6 to 3.2 eV too high.", "Energies are from the valence-band top, and states are counted down to −12 eV, or −17 for Zn 3d. A shell may have gaps between its marks, so its centre is a mean and needn't be a level. Weight in a distant band can pull a mark far out, and the centre too.", "The shares of the highest filled and the lowest empty state are means over any states that are degenerate with them. Those within 0.3 eV can differ, since a flatter band nearby can outweigh that state.", "The rest of the states lies in shells that aren't named, such as most elements' outer s, or in no orbital, as between the atoms. Most metals' empty p shells aren't projected on, so their neighbours' counts and shares take in part of that weight.", "The remaining notes are on the crystal's structure and ground state.", "The gap in r²SCAN is typically 20 to 30% too narrow, by our tests."], "structure": {"cell": {"a": 4.403, "c": 4.864}, "sites": [["Na", "1a", 0, 0, 0], ["Co", "1d", "1/3", "2/3", 0.5], ["Zn", "1f", "2/3", "1/3", 0.5], ["H", "6l", 0.0521, 0.3995, 0.3064]], "relaxed_in": "r²SCAN", "starting_structure": "a calculated one from the Alexandria database"}, "values": {"filled_shells": {"Co 3d": {"electrons_per_atom": 8.0, "centre_eV": -0.95, "lower_mark_eV": -3.6, "upper_mark_eV": -0.2}, "Zn 3d": {"electrons_per_atom": 10.0, "centre_eV": -6.06, "lower_mark_eV": -6.5, "upper_mark_eV": -4.9}, "H 1s": {"electrons_per_atom": 1.4, "centre_eV": -3.54, "lower_mark_eV": -6.9, "upper_mark_eV": -1.2}}, "shares_within_0.3_eV_of_the_valence_band_top_percent": {"Co 3d": 86, "H 1s": 11, "Zn 3d": 1, "the rest": 2}, "shares_within_0.3_eV_of_the_conduction_band_bottom_percent": {"Co 3d": 47, "H 1s": 27, "the rest": 26}, "shares_of_the_highest_filled_state_percent": {"H 1s": 55, "Co 3d": 39, "Zn 3d": 4, "the rest": 2}, "shares_of_the_lowest_empty_state_percent": {"Co 3d": 49, "H 1s": 29, "the rest": 22}}, "ground_state": {"method": "r²SCAN", "program": "our DFT code", "energy_above_hull_meV_per_atom": 0, "magnetic_order": "none"}, "run_times": {"this_property": ["Our DFT code, r²SCAN single point with density of states (9 atoms, 245 k-points, 2,700-point k-mesh for the density of states): 14 s on 16 vCPUs (Intel Xeon)."]}}